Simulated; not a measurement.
{"property": "how strain changes a hop's barrier", "host": "polar orthorhombic HfO2", "formula": "HfO2", "defect": "an interstitial S", "symbol": "S_i", "method": "Plane-wave PAW DFT, in a supercell of 144 sites with one k-point away from Γ, Gaussian smearing of 0.01 eV and no symmetry, at 0 K and without vibrations, dispersion or spin–orbit coupling. The starts are the lowest form and the highest saddle of the lowest path for long-range travel that a search with elastic bands had found in r²SCAN, without strain and with an older build. r²SCAN relaxed the atoms to 0.005 eV/Å without strain, and to 0.01 at each strain of the series. The saddle, to twice those forces, came from a minimum-mode search that tested its curvature and order once but not its ends, and was mostly followed by relaxations across that mode and our own Newton steps along it. HSE06 and PBEsol each moved the atoms again, without strain. Each method has its own lattice and elastic constants, and its cutoff's middle is 570 eV in r²SCAN, 510 eV in HSE06 and 510 eV in PBEsol. Each relaxed cell was searched for lower electronic states. A strained one starts from the unstrained structure and magnetic order, so another form may come lower under strain. Dipoles come from the stress less the perfect supercell's, averaged over the defect's own symmetry. Charged formation energies have Kumagai and Oba's correction, with r²SCAN's static permittivity and its slope in the strain. Their dipoles take the band edge's own slope, in place of the program's estimated offset. A barrier is a plain difference of energies.", "known_error": "This kind missed its check against measurements. The main methods missed five measured migration volumes, all small, by 93% of their mean size on average. Only one was in a host with a gap, germanium, where r²SCAN has the right sign but over twice the size. No saddle's anisotropy was checked. A migration volume can depend on the supercell's size, mostly in oxides and Ge. In r²SCAN a larger supercell changed 13 of 77 migration volumes by over 10% and 0.5 Å³, with a median of 19% among those. Ten of them were among the 32 in oxides, and two among the five in Ge.", "definitions": "Strain and stress are positive in tension. The conventional cell's a lies along x and its b in the plane of x and y, and tensors are listed as xx, yy, zz, yz, xz and xy. The elastic dipole is minus the formation energy's slope in the strain, with the atoms' chemical potentials fixed. The relaxation volume is that energy's slope in the pressure, where 1 Å³ is 6.24 meV/GPa. It's the crystal's change of volume at a fixed number of sites. An atom's listed neighbours are only its nearest, and may leave out bonds that are over about a tenth longer. A charged defect's values depend on where its electrons go, and have the Fermi level tied to the valence band's top unless they name the conduction band. Where a strain splits either edge, dipoles and slopes take its mean. The barrier is the saddle's energy over the lowest form's, which needn't lie beside it, and leaves out the defect's formation. The migration dipole is the saddle's less the mean over the lowest form's orientations, and a positive migration volume means that pressure raises the barrier. Under biaxial strain the crystal is a film on the named plane with a free face, and under uniaxial stress a bar along the named direction with free sides, both by linear elasticity.", "notes": ["In its lowest form the added S has taken a site of O, and the lattice nearby has made room for the O that it ousted.", "The search for this path had a higher r²SCAN barrier in a larger supercell, so the barrier here, and any rate from it, probably depends on the cell's size.", "Another saddle on the path lay within 0.15 eV of this one, and could become the highest under strain.", "Another form lay within 0.15 eV of the lowest, and could fall below it under strain.", "This charge needn't be the stable one at a given Fermi level.", "The series changes the barrier by more than the margin at which the search met another path's top. No such rival was strained, so at the larger strains this needn't be the barrier to travel.", "Without strain, one such path runs only along one line, or any equivalent one, and the search found none as low that spreads further.", "At a biaxial strain of -2% in r²SCAN, the saddle may have changed its form, as an atom moved 0.58 Å and its energy is 155 meV lower than the stresses account for."], "host_crystal": {"space_group": "Pca2_1", "a_b_c_Å": {"r²SCAN": [5.246, 5.03, 5.059], "HSE06": [5.245, 5.034, 5.061], "PBEsol": [5.228, 5.018, 5.042]}, "volume_per_atom_Å3": {"r²SCAN": 11.12, "HSE06": 11.14, "PBEsol": 11.02}, "bulk_modulus_GPa": {"r²SCAN": 223, "HSE06": 222, "PBEsol": 222}, "elastic_constants_in_r²SCAN_GPa": {"C11": 391, "C12": 149, "C13": 112, "C22": 419, "C23": 134, "C33": 411, "C44": 98, "C55": 94, "C66": 138}, "band_gap_eV": {"r²SCAN": 4.94, "HSE06": 6.09, "PBEsol": 4.34}, "gap_under_pressure_meV_per_GPa": {"r²SCAN": 11.1, "HSE06": 8.8, "PBEsol": 11.4}}, "lowest_form": {"charge": -2, "net_spin_μB": 0, "structure_in_r²SCAN": {"point_group_within_0.1_Å": "1", "in_words": "One S has 3 Hf at 2.35 to 2.50 Å, 2 O at 2.65 to 2.75 Å and 1 Hf at 2.91 Å, and lies 0.55 Å from a site of O, which in the perfect crystal has 3 neighbours at a mean 2.10 Å. One O lies between the sites, with 3 Hf at 2.08 to 2.12 Å and 3 O at 2.42 to 2.46 Å. One O lies between the sites, with 2 Hf at 2.00 to 2.01 Å, 1 Hf at 2.35 Å and 1 O at 2.37 Å. A site of O, which in the perfect crystal has 3 neighbours at a mean 2.10 Å, is empty, with 1 Hf at 1.84 Å and 2 Hf at 2.21 to 2.30 Å from its middle. The host's other largest moves are O by 0.62 Å, Hf by 0.41 Å, O by 0.40 Å and O by 0.40 Å.", "nearest_atoms_Å": ["O 0.74 0.77 1.00", "O 0.56 -0.47 -1.10", "S -1.82 -0.58 0.27", "Hf 1.32 -1.19 0.61", "Hf 1.06 1.20 -2.10", "Hf -1.13 1.63 0.69", "Hf 1.00 1.26 3.04", "Hf -1.37 -1.39 -2.05", "O -0.70 0.30 -2.94", "O 1.89 -0.54 2.67", "Hf -4.04 -1.52 0.60", "O -0.37 -2.74 -0.85", "O -0.05 2.93 1.87", "O 2.13 -0.29 -3.00", "O -0.93 0.52 2.89", "O -2.94 -2.77 -0.69", "Hf -1.65 -1.37 3.06"]}, "Bader_charges_and_volumes_in_r²SCAN": "S -1.19 e and 19.4 Å³; O -1.33 e and 10.5 Å³; O -1.31 e and 10.7 Å³; the perfect host's Hf +2.74 e and 9.8 Å³; the perfect host's O -1.37 e and 11.8 Å³", "elastic_dipole_eV": {"r²SCAN": [19.4, 27.9, 32.6, 2.0, -6.5, 4.3], "HSE06": [19.1, 28.2, 32.2, 2.4, -6.7, 4.5], "PBEsol": [17.7, 26.0, 30.0, 0.9, -6.3, 3.9]}, "relaxation_volume_Å3": {"r²SCAN": 19.1, "HSE06": 18.9, "PBEsol": 17.9}, "relaxation_volume_with_the_Fermi_level_at_the_conduction_band_Å3": {"r²SCAN": 15.5, "HSE06": 16.1, "PBEsol": 14.2}}, "saddle": {"charge": -2, "net_spin_μB": 0, "structure_in_r²SCAN": {"point_group_within_0.1_Å": "1", "in_words": "One S has 3 Hf at 2.35 to 2.46 Å and 4 O at 2.61 to 2.79 Å, and lies 0.27 Å from a site of O, which in the perfect crystal has 3 neighbours at a mean 2.10 Å. One O lies between the sites, with 3 Hf at 2.06 to 2.07 Å and 3 O at 2.27 to 2.31 Å. One O lies between the sites, with 3 Hf at 2.04 to 2.11 Å and 2 O at 2.27 to 2.37 Å. A site of O, which in the perfect crystal has 3 neighbours at a mean 2.10 Å, is empty, with 2 Hf at 1.95 to 2.04 Å and 1 Hf at 2.28 Å from its middle. The host's other largest moves are O by 0.45 Å, O by 0.44 Å, O by 0.39 Å and Hf by 0.38 Å.", "nearest_atoms_Å": ["O -0.15 0.49 1.65", "S -1.06 -0.66 -1.84", "O 0.98 0.06 -0.28", "Hf -0.65 -1.44 1.22", "Hf 1.84 1.05 1.30", "Hf -0.10 1.43 -1.38", "Hf 2.20 -1.32 -1.22", "Hf -0.29 1.06 3.68", "O 1.50 0.09 -2.50", "O 2.90 -0.65 0.78", "Hf -3.11 -1.72 -1.33", "O -1.12 -0.79 3.39", "Hf -0.58 -1.63 -4.04", "O 1.64 0.23 3.31", "O -1.92 -2.98 -2.68", "O 0.74 -2.61 -2.69"]}, "Bader_charges_and_volumes_in_r²SCAN": "S -1.16 e and 19.1 Å³; O -1.31 e and 10.0 Å³; O -1.30 e and 10.4 Å³", "elastic_dipole_eV": {"r²SCAN": [19.3, 23.5, 33.8, -0.9, -1.8, 8.3], "HSE06": [19.2, 24.2, 33.7, -1.3, -2.0, 8.7], "PBEsol": [19.0, 21.5, 31.0, -1.2, -1.7, 7.7]}, "relaxation_volume_Å3": {"r²SCAN": 18.4, "HSE06": 18.5, "PBEsol": 17.4}, "relaxation_volume_with_the_Fermi_level_at_the_conduction_band_Å3": {"r²SCAN": 14.8, "HSE06": 15.7, "PBEsol": 13.8}}, "hop": {"largest_moves_between_its_ends": "O by (1.1, 0.9, -0.7) Å, O by (0.0, -0.9, -0.7) Å and S by (0.4, -0.3, 0.6) Å", "barrier_eV": {"r²SCAN": 1.04, "HSE06": 1.04, "PBEsol": 0.95}, "migration_dipole_eV": {"r²SCAN": [-0.1, -4.5, 1.2, -0.9, -1.8, 8.3], "HSE06": [0.1, -3.9, 1.5, -1.3, -2.0, 8.7], "PBEsol": [1.3, -4.5, 1.0, -1.2, -1.7, 7.7]}, "migration_volume_Å3": {"r²SCAN": -0.7, "HSE06": -0.4, "PBEsol": -0.4}, "slopes_of_the_barrier": {"meV_per_%_of_biaxial_strain": {"(0 0 1)": {"r²SCAN": 53, "HSE06": 47, "PBEsol": 38}}, "meV_per_%_of_strain_under_uniaxial_stress": {"[1 0 0]": {"r²SCAN": -10, "HSE06": -11, "PBEsol": -25}}}, "classical_rates_with_an_assumed_prefactor_of_1e13_per_s": {"at_400_°C": {"log10_of_hops_per_s": {"r²SCAN": 5.2, "HSE06": 5.2, "PBEsol": 5.9}, "factor_at_1_GPa_of_pressure": {"r²SCAN": 1.1, "HSE06": 1.0, "PBEsol": 1.0}, "range_of_the_methods_in_decades": 0.7}}}, "agreement_of_the_methods": "Each of the defect's volumes and slopes has 3 methods. Of the 7 that aren't close to zero, they agree on every sign, and their range is a median 12% of the largest size.", "series_in_r²SCAN": {"hydrostatic_pressure": {"volume_change_%": [-1.5, 0.0, 1.5], "pressure_GPa": [3.49, 0.0, -3.19], "lowest_form": {"mean_distance_from_S_to_its_3_nearest_Hf_Å": [2.422, 2.429, 2.436]}, "saddle": {"mean_distance_from_S_to_its_3_nearest_Hf_Å": [2.386, 2.39, 2.396]}, "barrier_eV": [1.028, 1.045, 1.055]}, "biaxial_strain_on_(0 0 1)": {"strain_%": [-2.0, -1.0, 0.0, 1.0, 2.0], "stress_GPa": [-10.48, -5.03, 0.0, 4.53, 8.4], "volume_change_per_unit_strain": 1.4, "lowest_form": {"mean_distance_from_S_to_its_3_nearest_Hf_Å": [2.418, 2.423, 2.429, 2.437, 2.445]}, "saddle": {"mean_distance_from_S_to_its_3_nearest_Hf_Å": [2.375, 2.383, 2.39, 2.4, 2.41]}, "barrier_eV": [0.751, 0.997, 1.045, 1.101, 1.146]}, "uniaxial_stress_along_[1 0 0]": {"strain_%": [-1.0, 0.0, 1.0], "stress_GPa": [-3.38, 0.0, 3.15], "volume_change_per_unit_strain": 0.52, "lowest_form": {"mean_distance_from_S_to_its_3_nearest_Hf_Å": [2.427, 2.429, 2.432]}, "saddle": {"mean_distance_from_S_to_its_3_nearest_Hf_Å": [2.386, 2.39, 2.395]}, "barrier_eV": [1.061, 1.045, 1.04]}}, "run_times": ["r²SCAN relaxation and search for lower states of the perfect supercell, in the DFT code (144 atoms): 171 s on 16 vCPUs (AMD EPYC).", "r²SCAN relaxation and search for lower states, in the DFT code (145 atoms): 300 s on 16 vCPUs (Intel Xeon 6975P-C).", "r²SCAN relaxations and searches for lower states under strain of the perfect supercell, in the DFT code, 3 runs (144 atoms): 252 to 462 s each on 16 vCPUs (AMD EPYC).", "r²SCAN relaxations and searches for lower states under strain, in the DFT code (145 atoms): 2,235 s on 16 vCPUs (Intel Xeon).", "r²SCAN saddle search and search for lower states, in the DFT code (145 atoms): 680 s on 16 vCPUs (Intel Xeon 6975P-C).", "r²SCAN saddle searches and searches for lower states under strain, in the DFT code (145 atoms): 2,221 s on 16 vCPUs (AMD EPYC).", "HSE06 relaxation and search for lower states of the perfect supercell, in the DFT code (144 atoms): 43 s on one H200.", "HSE06 relaxation and search for lower states, in the DFT code (145 atoms): 1,703 s on 16 vCPUs (AMD EPYC).", "HSE06 saddle search and search for lower states, in the DFT code (145 atoms): 2,478 s on 16 vCPUs (Intel Xeon).", "PBEsol relaxation and search for lower states of the perfect supercell, in the DFT code (144 atoms): 105 s on 8 vCPUs (AMD EPYC).", "PBEsol relaxation and search for lower states, in the DFT code (145 atoms): 234 s on 8 vCPUs (AMD EPYC 9755).", "PBEsol saddle search and search for lower states, in the DFT code (145 atoms): 356 s on 8 vCPUs (Intel Xeon)."]}